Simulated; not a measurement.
{"formula": "OsCl3F", "space_group": "Pmma", "property": "effective masses", "method": {"name": "r²SCAN+rVV10 without spin–orbit coupling or phonons, as the bare bands' conductivity masses, averaged over each edge's carriers at 300 K", "program": "The DFT code and BoltzTraP2 26.3.1"}, "notes": ["A carrier's mass is the harmonic mean over directions.", "The distance to the next band is the least at one k-point, among the states within 0.1 eV of the edge.", "Spin–orbit coupling on its heavy atoms can change the masses markedly.", "The moments are held in their order, which a real crystal may have lost at 300 K. Another order, even of nearly the same energy, can halve or double a heavy mass.", "The remaining notes are on the crystal's structure and ground state.", "Without a U, the gap in r²SCAN+rVV10 of a compound with moments on an open d shell can be several times too narrow.", "With spin–orbit coupling a gap in r²SCAN+rVV10 is usually too narrow, so it needn't be nearer the real one than the gap without.", "The magnetic orders were compared without spin–orbit coupling, which is strong on Os, and can change which is lowest.", "r²SCAN+rVV10 can choose the wrong magnetic order, or give one to a crystal that really has none."], "caution": "Some of these results are doubtful; see the notes after them.", "values": {"electron_mass_mₑ": 3.5, "electron_masses_by_direction_mₑ": {"along a": 2.6, "along c": 3.9, "along b": 4.6}, "electron_density_of_states_mass_mₑ": 3.1, "effective_density_of_conduction_states_at_300_K_per_cm3": 1.3e+20, "distance_to_the_next_conduction_band_of_its_spin_eV": 0.05, "hole_mass_mₑ": 3.1, "hole_masses_by_direction_mₑ": {"along b": 1.7, "along a": 4.1, "along c": 6.5}, "hole_density_of_states_mass_mₑ": 7.4, "effective_density_of_valence_states_at_300_K_per_cm3": 5.1e+20, "distance_to_the_next_valence_band_of_its_spin_eV": 0.0}, "structure": {"cell": {"a": 7.122, "b": 3.555, "c": 8.088}, "sites": [["Os", "2e", 0.25, 0, 0.2234], ["Cl", "2e", 0.25, 0, 0.5004], ["Cl", "4j", 0.031, 0.5, 0.2143], ["F", "2e", 0.25, 0, 0.9881]], "relaxed_in": "r²SCAN+rVV10", "starting_structure": "a calculated one from the Open Quantum Materials Database"}, "ground_state": {"method": "r²SCAN+rVV10", "program": "dft", "energy_above_hull_meV_per_atom": 8, "magnetic_order": "antiferromagnetic"}, "notes_on_the_results": {"notes": ["The gap of these bands, 1.12 eV, is well under HSE06's, 2.24, so their edges may be other states than the real ones, or have other shapes.", "The magnetic cell is twice as large as the crystal's primitive cell. That folds the bands, so the next band can be the same one, brought from another wavevector.", "The remaining notes are on the crystal's structure and ground state.", "By the formula's charges, its Os has four 5d electrons, and in an octahedron spin–orbit coupling usually leaves such an ion with no moment (J = 0). So the real crystal may well have no moments on Os, and no order of them. In our tests K₂OsBr₆ and Ba₂YIrO₆ kept their moments even with the coupling, though both are really non-magnetic (Warzanowski et al., doi:10.1103/PhysRevB.108.125120, 2023; and Hammerath et al., arXiv:1707.06027, 2017)."], "on_the_method": {"known_error": "We have no test on magnets or on bands as narrow as its electrons' and holes', whose masses depend strongly on the functional, and whose real carriers often hop as small polarons."}}, "run_times": {"this_property": ["r²SCAN+rVV10 single point with band energies, 5 runs (20 atoms, 96 k-points, spin-polarised): from 18 s (bands at 35 k-points) to 70 s (bands at 320 k-points) on 16 vCPUs (Intel Xeon), summing to 3.9 min.", "BoltzTraP2, band interpolation and Boltzmann transport (20 atoms, 20 bands, 438 irreducible k-points): 12 s on 4 vCPUs (AMD EPYC).", "Together these used 63 vCPU-minutes."]}}